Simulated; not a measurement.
{"formula": "BaGeB2S6", "space_group": "P1", "property": "relaxed structure and formation energy", "method": {"name": "r²SCAN", "program": "dft", "known_error": "On compounds other than oxides and halides in our tests, it missed measured formation enthalpies by 0.06 eV per atom and volumes by 1.6% on average. Its competing phases and elements may have used any of our builds. Put on one zero, their energies agreed within 0.13 meV per atom in nine of ten, but about one magnetic run in fifty ended in another state."}, "notes": ["A learned potential took the relaxation's first steps, and DFT finished it. No distortion of lower symmetry was looked for, except any that an order of spins or orbitals brings, so the crystal may be unstable against one.", "The hull is built from a list of measured and predicted phases of these elements, in the same method. Most of those were relaxed by a learned potential and then loosely by DFT, which in a few left the potential's cell as it was.", "A label such as B1 counts that element's sites, in the structure's order.", "Our list of phases has no other structure of this formula, so none was compared.", "The gap in r²SCAN is typically 20 to 30% too narrow, by our tests."], "structure": {"cell": {"a": 5.808, "b": 5.972, "c": 6.098, "alpha": 103.01, "beta": 98.23, "gamma": 100.74}, "sites": [["Ba", "1a", 0, 0, 0], ["Ge", "1a", 0.5357, 0.7843, 0.3986], ["B", "1a", 0.3787, 0.5214, 0.799], ["B", "1a", 0.8047, 0.3826, 0.5618], ["S", "1a", 0.108, 0.2837, 0.5994], ["S", "1a", 0.2628, 0.562, 0.0903], ["S", "1a", 0.4233, 0.8278, 0.7372], ["S", "1a", 0.6011, 0.1292, 0.3068], ["S", "1a", 0.6758, 0.4229, 0.8352], ["S", "1a", 0.8702, 0.6635, 0.451]], "relaxed_in": "r²SCAN", "before_relaxation": {"source": "a guess, made by putting other elements into another crystal's structure, and relaxing or resizing it with learned potentials", "space_group": "P1", "cell": {"a": 5.795, "b": 5.98, "c": 6.101, "alpha": 103, "beta": 98.08, "gamma": 100.78}, "sites": [["Ba", "1a", 0, 0, 0], ["Ge", "1a", 0.5349, 0.7871, 0.3977], ["B", "1a", 0.378, 0.523, 0.7986], ["B", "1a", 0.8027, 0.3846, 0.561], ["S", "1a", 0.107, 0.2852, 0.5992], ["S", "1a", 0.2616, 0.5643, 0.091], ["S", "1a", 0.4236, 0.8301, 0.7373], ["S", "1a", 0.6002, 0.1319, 0.3054], ["S", "1a", 0.6756, 0.425, 0.8352], ["S", "1a", 0.8701, 0.6663, 0.451]]}}, "values": {"formation_energy_eV_per_atom": -0.929, "energy_above_hull_meV_per_atom": 0, "cohesive_energy_eV_per_atom": 4.53, "band_gap_eV": 2.89, "gap_is_direct": false, "least_direct_gap_eV": 3.07, "density_g_per_cm3": 3.54, "volume_Å3_per_atom": 19.86, "magnetic_order": "none", "dimensions_of_bonding": 3, "is_polar": true, "nearest_neighbours_Å": {"B–S": 1.91, "Ge–S": 2.2, "Ba–S": 3.27}, "neighbours": {"Ba": "12 S at 3.27 to 3.83 Å [BaS₁₂ cuboctahedron; 3 more S at 4.54 to 4.63 Å]", "Ge": "4 S (1 at 2.20, 2 at 2.23 and 1 at 2.25 Å) [GeS₄ tetrahedron, angles 100 to 117°]", "B1 and B2": "4 S at 1.91 to 1.97 Å", "S1 and S5": "2 B at 1.91 to 1.96 Å (113 to 116° apart) and 2 Ba at 3.34 to 3.65 Å", "S2, S3 and S4": "1 B at 1.93 to 1.97 Å, 1 Ge at 2.23 to 2.25 Å (B–S–Ge 106 to 114°) and 2 Ba at 3.27 to 3.57 Å", "S6": "1 B at 1.94 Å, 1 Ge at 2.20 Å (B–S–Ge 108°) and 2 Ba at 3.39 and 3.83 Å"}, "shortest_distances_of_other_pairs_Å": {"Ba–B": 3.89}, "lowest_mixture_of_other_formulas": [{"formula": "BaB2S4", "space_group": "Cc", "share_of_atoms": 0.7, "formation_energy_eV_per_atom": -1.154, "structure_is_from": "the Materials Project"}, {"formula": "GeS2", "space_group": "P2_1/c", "share_of_atoms": 0.3, "formation_energy_eV_per_atom": -0.402, "structure_is_from": "the Materials Project"}], "energy_above_that_mixture_meV_per_atom": -1}, "notes_on_the_results": {"notes": ["Through its 12 S, Ba shares edges with 6 Ba, 3 Ge and 6 B, and corners with 2 Ge and 4 B. Through its 4 S, Ge shares edges with 3 Ba, and corners with 2 Ba and 4 B. Through its 4 S, each B shares edges with 3 Ba, and corners with 2 Ba, 2 Ge and 2 B (B–S–B 113 to 116°).", "The formation energy is relative to bcc Ba, diamond Ge, α-rhombohedral B and orthorhombic S₈.", "The relaxed crystal is itself among the listed phases, one built by analogy with a form of BaGa₂GeS₆.", "No moments survive from a start with parallel spins.", "The band gap is indirect, from a point near k = (0.28, 0.19, 0.3) to a point near k = (0.19, −0.37, 0.38). The least direct gap lies at a point near k = (0.12, −0.43, 0.45). Here k is in the reciprocal axes of the conventional cell."]}, "run_times": {"relaxation_and_ground_state": ["The learned potential PET-MAD, first guess at the structure, which DFT may not use (10 atoms): 16 s on 4 vCPUs (AMD EPYC).", "r²SCAN single point (10 atoms, 48 k-points, spin-polarised): 21 s on 4 vCPUs (AMD EPYC).", "r²SCAN single point (10 atoms, 210 k-points): 10 s on 16 vCPUs (AMD EPYC).", "r²SCAN relaxation (10 atoms, 48 k-points, 5 steps): 8 s on 16 vCPUs (AMD EPYC).", "r²SCAN single point with band energies (10 atoms, 48 k-points, bands at 190 k-points): 15 s on 16 vCPUs (AMD EPYC).", "r²SCAN single point with band energies, 2 runs (10 atoms, 48 k-points): 11 s (bands at 15 k-points) and 19 s (bands at 54 k-points) on 4 vCPUs (AMD EPYC).", "Together these used 13 vCPU-minutes."]}}